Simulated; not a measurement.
{"formula": "Cr2AlC", "space_group": "P6_3/mmc", "property": "relaxed structure and ground state", "method": {"name": "vdW-DF3-opt2", "program": "VASP 6.6.1", "in_general": "The crystal is relaxed with density functional theory in VASP, a plane-wave PAW code, using vdW-DF3-opt2, a nonlocal van der Waals functional, with spin. DFT starts from a learned potential's guess (PET-MAD or PET-OMat) where that lies near the starting structure, and from the starting structure too where the guess goes far. A few collinear magnetic orders are tried wherever a moment survives, and the relaxation keeps the starting symmetry unless such an order lowers it. All this is at 0 K, for perfectly ordered crystals, without zero-point energy, spin–orbit coupling or a Hubbard U. VASP gives the energies, forces and stresses, and our own optimiser moves the atoms and the cell, with the stress corrected for the finite cutoff.", "caveats": ["This functional's exchange is a GGA's, which makes a magnetic insulator's gap far too narrow, or closes it. In our test rev-vdW-DF2 gave NiCl₂ 1.0 eV, where HSE06 gave 4.2."]}, "notes": ["This functional's exchange is a GGA's, which makes a magnetic insulator's gap far too narrow, or closes it. In our test rev-vdW-DF2 gave NiCl₂ 1.0 eV, where HSE06 gave 4.2."], "structure": {"cell": {"a": 2.83, "c": 12.632}, "sites": [["Cr", "4f", "1/3", "2/3", 0.5849], ["Al", "2c", "1/3", "2/3", 0.25], ["C", "2a", 0, 0, 0]], "relaxed_in": "vdW-DF3-opt2", "starting_structure": "a calculated one from the Materials Project", "before_relaxation": {"space_group": "P6_3/mmc", "cell": {"a": 2.825, "c": 12.601}, "sites": [["Cr", "4f", "1/3", "2/3", 0.5851], ["Al", "2c", "1/3", "2/3", 0.25], ["C", "2a", 0, 0, 0]]}}, "values": {"volume_Å3_per_atom": 10.96, "density_g_per_cm3": 5.42, "formation_energy_eV_per_atom": -0.212, "band_gap_eV": 0.0, "magnetic_order": "antiferromagnetic", "net_spin_moment_μB_per_formula_unit": 0.0, "largest_atomic_spin_moment_μB": 0.4}, "notes_on_the_results": {"notes": ["Relaxed Cr₂AlC: space group P6_3/mmc, 8 atoms in the primitive cell, 10.96 Å³ per atom, 5.42 g/cm³", "Neighbours: Cr has 3 C at 1.95 Å, 3 Al at 2.65 Å and 9 Cr (3 at 2.70 and 6 at 2.83 Å). Al has 6 Cr at 2.65 Å and 6 Al at 2.83 Å [anticuboctahedron]. C has 6 Cr at 1.95 Å [CCr₆ octahedron].", "Formation energy: −0.212 eV per atom, from antiferromagnetic bcc Cr (space group Im-3m), fcc Al (space group Fm-3m) and graphite (space group P6_3/mmc).", "Magnetism: undecided, since the lowest states are too close to rank with confidence. The results here are for one of them, which is antiferromagnetic, with no net moment. Spins are opposed in 2/3 of the Cr–Cr pairs at 2.70 Å and in 2/3 at 2.83 Å. The spins form alternating (110) layers, 1.4 Å apart. The moments within atomic spheres, whose radii are about 0.4 of each atom's shortest bond and so grow with it, are Cr ±0.40 μB. DFT often gives a metal weak moments that the real one lacks, so these may not be real.", "This is the lowest state found from 16 collinear starts. On the structure relaxed from parallel spins, rougher runs with fewer k-points give the states these energies in meV per Cr, by the share of Cr–Cr pairs that are opposed: this order (2/3 at 2.70 Å), −0.5; no moments, 0. With each relaxed and with the full k-points, this state lies 1.5 meV per Cr below the state without moments.", "Band gap (vdW-DF3-opt2): none, so it is a metal. The density of states at the Fermi level, averaged over about 0.1 eV, is 0.74 per eV per atom."]}, "run_times": {"this_calculation": ["VASP, vdW-DF3-opt2 single point, 15 runs (8 atoms): from 31 s (363 k-points, light settings) to 2.2 min (363 k-points, spin-polarised, light settings) on 16 vCPUs, summing to 18 min.", "VASP, vdW-DF3-opt2 single point, 7 runs (16 atoms, spin-polarised): from 2.8 min (216 k-points, light settings) to 5.9 min (392 k-points) on 32 vCPUs, summing to 26 min.", "The learned potential PET-OMat, finite-difference Hessian to precondition DFT's relaxation, 9 runs: from 9 s to 16 s (both of those: 8 atoms) on 4 vCPUs (Intel Xeon), summing to 2.0 min.", "VASP, vdW-DF3-opt2 relaxation, 6 runs (8 atoms): from 94 s (363 k-points, 3 steps) to 15 min (300 k-points, spin-polarised, 6 steps) on 16 vCPUs, summing to 45 min.", "VASP, vdW-DF3-opt2 relaxation, 3 runs (16 atoms, spin-polarised): from 12 min (294 k-points, 3 steps) to 22 min (100 k-points, 8 steps) on 32 vCPUs (AMD EPYC), summing to 55 min.", "VASP, vdW-DF3-opt2 single point with band energies (16 atoms, 294 k-points, bands at 156 k-points, spin-polarised): 7.9 min on 32 vCPUs (AMD EPYC).", "Together these used 65 vCPU-hours."]}}